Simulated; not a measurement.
{"formula": "RhPdPtSn", "space_group": "Pmmm", "property": "relaxed structure and formation energy", "method": {"name": "r²SCAN", "program": "our DFT code", "known_error": "On alloys and other crystals with few anions or none in our tests, it missed measured formation enthalpies by 0.05 eV per atom and volumes by 1.5% on average. Its competing phases and elements may have used any of our builds. Put on one zero, their energies agreed within 0.13 meV per atom in nine of ten, but about one magnetic run in fifty ended in another state."}, "notes": ["A learned potential took the relaxation's first steps, and DFT finished it. No distortion of lower symmetry was looked for, except any that an order of spins or orbitals brings, so the crystal may be unstable against one.", "The values with spin–orbit coupling rest on a further run, with no atom moved. All the others leave it out. In our tests on six compounds, our DFT code and VASP differed by 0.01 eV per atom on average in the coupling's effect on the formation energy.", "The hull is built from a list of measured and predicted phases of these elements, in the same method. Most of those were relaxed by a learned potential and then loosely by DFT, which in a few left the potential's cell as it was.", "In our tests the cohesive energies of 22 transition metals missed by 0.4 eV per atom on average, and a compound carries its elements' errors in proportion.", "The states at the Fermi level are averaged over about 0.1 eV.", "The formation energy is relative to fcc Rh, fcc Pd (ferromagnetic in r²SCAN, unlike the real metal; the moments lower that metal by about 10 meV per Pd atom), fcc Pt and grey Sn.", "Our list of phases has no other structure of this formula, so none was compared.", "r²SCAN puts grey tin, the reference for Sn, about 0.1 eV per atom too far below white tin, the metal (against the real difference in Mehl et al., arXiv:2010.07168). So a metal's formation energy can be about 0.1 eV too high for each Sn atom, as our fit to measured intermetallics also finds, with a wide scatter. That changes its energy above the hull only where elemental Sn is a competing phase."], "structure": {"cell": {"a": 3.915, "b": 3.967, "c": 4.063}, "sites": [["Rh", "1a", 0, 0, 0], ["Pd", "1d", 0.5, 0, 0.5], ["Pt", "1g", 0, 0.5, 0.5], ["Sn", "1f", 0.5, 0.5, 0]], "relaxed_in": "r²SCAN", "before_relaxation": {"source": "a calculated one from the Alexandria database", "space_group": "Pmmm", "cell": {"a": 3.957, "b": 3.99, "c": 4.104}, "sites": [["Rh", "1a", 0, 0, 0], ["Pd", "1d", 0.5, 0, 0.5], ["Pt", "1g", 0, 0.5, 0.5], ["Sn", "1f", 0.5, 0.5, 0]]}}, "values": {"formation_energy_eV_per_atom": -0.37, "energy_above_hull_meV_per_atom": 39, "cohesive_energy_eV_per_atom": 4.99, "band_gap_eV": 0.0, "states_at_fermi_level_per_eV_per_atom": 0.96, "unenhanced_sommerfeld_coefficient_mJ_per_K2_per_mol_of_atoms": 2.27, "density_g_per_cm3": 13.77, "volume_Å3_per_atom": 15.78, "magnetic_order": "none", "formation_energy_with_spin_orbit_eV_per_atom": -0.359, "band_gap_with_spin_orbit_eV": 0.0, "states_at_fermi_level_with_spin_orbit_per_eV_per_atom": 0.83, "dimensions_of_bonding": 3, "is_polar": false, "nearest_neighbours_Å": {"Pd–Pt": 2.79, "Rh–Sn": 2.79}, "neighbours": {"Rh": "4 Sn at 2.79 Å, 4 Pd at 2.82 Å and 4 Pt at 2.84 Å [cuboctahedron]", "Pd": "4 Pt at 2.79 Å, 4 Rh at 2.82 Å and 4 Sn at 2.84 Å [cuboctahedron]", "Pt": "4 Pd at 2.79 Å, 4 Sn at 2.82 Å and 4 Rh at 2.84 Å [cuboctahedron]", "Sn": "4 Rh at 2.79 Å, 4 Pt at 2.82 Å and 4 Pd at 2.84 Å [cuboctahedron]"}, "shortest_distances_of_other_pairs_Å": {"Rh–Rh": 3.92, "Pd–Pd": 3.92, "Pt–Pt": 3.92, "Sn–Sn": 3.92}, "lowest_mixture_of_other_formulas": [{"formula": "Pd2PtSn", "space_group": "P4/mmm", "share_of_atoms": 0.5, "formation_energy_eV_per_atom": -0.481, "structure_is_from": "Alexandria"}, {"formula": "Rh3Sn", "space_group": "I4/mmm", "share_of_atoms": 0.25, "formation_energy_eV_per_atom": -0.289, "structure_is_from": "our own calculations"}, {"formula": "Pt2RhSn", "space_group": "P4/mmm", "share_of_atoms": 0.25, "formation_energy_eV_per_atom": -0.384, "structure_is_from": "OQMD"}], "energy_above_that_mixture_meV_per_atom": 39}, "notes_on_the_results": {"notes": ["No lower state came from starting with parallel or opposed spins."]}, "run_times": {"relaxation_and_ground_state": ["The learned potential PET-MAD, first guess at the structure, which DFT may not use (4 atoms): 16 s on 4 vCPUs (AMD EPYC).", "Our DFT code, r²SCAN single point, 17 runs: from 7 s (4 atoms, 500 k-points, light settings) to 19 s (8 atoms, 280 k-points, spin-polarised, light settings) on 4 vCPUs (AMD EPYC), summing to 3.5 min.", "Our DFT code, r²SCAN relaxation (4 atoms, 588 k-points, 5 steps): 14 s on 4 vCPUs (AMD EPYC).", "Our DFT code, r²SCAN relaxation (4 atoms, 3,168 k-points, 5 steps): 15 s on 16 vCPUs (AMD EPYC).", "Our DFT code, r²SCAN single point with band energies (4 atoms, 686 k-points, bands at 530 k-points): 18 s on 4 vCPUs (AMD EPYC).", "Our DFT code, r²SCAN single point with density of states (4 atoms, 2,304 k-points): 26 s on 4 vCPUs (AMD EPYC).", "Our DFT code, r²SCAN+SOC single point with density of states (4 atoms, 2,304 k-points): 29 s on 16 vCPUs (AMD EPYC).", "Together these used 31 vCPU-minutes."]}}